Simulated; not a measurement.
{"formula": "Mn2IrGa", "space_group": "P4/mmm", "property": "optical response and colour of a metal", "method": {"name": "r²SCAN", "program": "dft", "known_error": "In our tests on 21 metals, its reflectance near 633 nm missed the measured one by 4 percentage points in the median, but by 19 to 28 in copper, TiN and AuAl₂, and in an earlier test by 38 in VN."}, "notes": ["The spectrum is that of independent particles, without local fields or spin–orbit coupling. The free electrons' damping isn't calculated, but taken as 0.1 eV. The transitions between bands are smeared by 0.1 eV, and their lifetimes, which would smooth peaks and dips, are left out.", "A reflectance is a flat surface's at normal incidence, and the colour is that of its mirror reflection in daylight. They and ε are means over polarisations. The film is free-standing and has that mean ε, and the sunlight is AM1.5G. The sphere is far smaller than the wavelength, and a value for a range is a mean over photon energy. The dip is the lowest clear local minimum from 390 to 750 nm, and its place is only rough.", "These are the figures of the magnetic order that is given, and can change much with that order. The plasma energy and colour can be far off if the moments are false.", "The lowest plasmon is taken as the first energy at which ε₁ rises through zero with an ε₂ under 2, or under 5 if that zero is sharp. The strongest peak of energy loss can lie far higher. Over 8 eV ε₁ often grazes zero, so the plasmon can be many eV wide, and another zero could have counted. Its energy hasn't been tested against measurement.", "The remaining notes are on the crystal's structure and ground state.", "r²SCAN can give a metal moments that are too large, or that the real one lacks, and can choose the wrong order.", "r²SCAN's large moments on Mn made several metals' volumes over 5% too large in our tests."], "values": {"unscreened_plasma_energy_of_free_electrons_eV": 4.21, "least_unscreened_plasma_energy_over_polarisations_eV": 3.68, "polarisation_of_plasmon_and_onset": "across c", "lowest_plasmon_eV": 16.35, "interband_onset_eV": null, "reflectance_percent": {"450 nm": 50, "550 nm": 52, "633 nm": 53, "650 nm": 54}, "permittivity_at_633_nm": {"ε1": 1.3, "ε2": 20}, "dip_in_reflectance": {"wavelength_nm": 480, "reflectance_percent": 49}, "interband_ε2": {"0.5 eV": 40, "0.75 eV": 35, "1 eV": 22, "1.25 eV": 24, "1.5 eV": 31, "2 eV": 20, "3 eV": 20, "5 eV": 9.1}, "colour_CIELAB": {"L*": 77, "a*": 1, "b*": 2, "C*": 2}, "sunlight_absorbed_by_an_opaque_piece_percent": 43, "daylight_through_a_10_nm_film_percent": 22, "width_of_hyperbolic_range_eV": 0.0, "absorption_of_a_small_sphere_in_water_um2_per_um3": {"400 to 700 nm": 12, "700 to 1350 nm": 5.1}, "mean_interband_ε2_from_800_to_2500_nm": 28}, "structure": {"cell": {"a": 3.759, "c": 3.963}, "sites": [["Mn", "2e", 0, 0.5, 0.5], ["Ir", "1a", 0, 0, 0], ["Ga", "1c", 0.5, 0.5, 0]], "relaxed_in": "r²SCAN", "starting_structure": "a calculated one from the Alexandria database"}, "ground_state": {"method": "r²SCAN", "program": "dft", "energy_above_hull_meV_per_atom": 0, "magnetic_order": "antiferromagnetic"}, "notes_on_the_results": {"notes": ["The free electrons' plasma energy is 4.21 eV (4.4 across c and 3.7 along c). The plasmon is given for light polarised across c, where the crystal conducts best. That polarisation's ε₁ first rises through zero at 1.07 eV, but with an ε₂ of 23 that is too damped to count as a plasmon. The lowest zero that is sharp, or has little loss, is the plasmon at 16.35 eV.", "Up to 8 eV, the mean ε₂ of the transitions between bands has a local peak of 31 at 1.5 eV. For light polarised across c, the ε₂ of the transitions between bands is already over 1 at 0.3 eV, the lowest energy that is looked at, so no onset is given. A clear window, in which it stays under 1 just above the plasmon, is looked for only where the plasmon lies under 5 eV.", "At 633 nm, by axis, ε is −1.6 + 21i across c and 7.0 + 19i along c. Depending on the polarisation, it reflects 56% across c and 48% along c, a contrast of 8 points.", "The absorption of a small sphere of it in water has no strong, clear peak between 0.5 and 5 eV, but rises to 51 μm² per μm³ by 5 eV. The sphere's plasmon needs ε₁ near −3.5 and a small ε₂.", "From 4.37 eV to 5.43 eV, ε₁ is negative for one polarisation and positive for another, and that is the widest of several such stretches. But to count as hyperbolic it has to be larger in size than ε₂ in both, and no such range is 0.05 eV wide. Within that stretch it comes nearest at 5.12 eV, where ε is −4.1 + 8.9i across c and 3.0 + 9.1i along c."]}, "run_times": {"this_property": ["r²SCAN single point with independent-particle optics (8 atoms, 784 k-points, 196-point k-mesh for the optics, 128 bands, k·p interpolation between the k-points, spin-polarised): 2.4 min on 4 vCPUs (Intel Xeon)."]}}